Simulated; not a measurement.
{"formula": "LaCuOTe", "space_group": "P4/nmm", "property": "the band gap in LAK, TASK, mTASK or HLE17, semilocal stand-ins for a hybrid", "method": {"name": "a meta-GGA made for gaps, starting from the crystal as relaxed in r²SCAN", "program": "VASP 6.6.1", "settings": {"functional": "LAK"}, "run_in": "LAK", "in_general": "Each meta-GGA is self-consistent on the ground state's structure and magnetic order, without spin–orbit coupling. Against measured gaps, our mean signed errors for s–p semiconductors and for insulators over 4.5 eV were: TASK +0.1 and −0.5 eV, mTASK +0.4 and +0.5, LAK −0.2 and −2.4, HLE17 −0.3 and −1.7, and r²SCAN −0.6 and −2.5. All were low for oxides with empty d shells, and TASK averaged −0.7 in oxides and fluorides. VASP gives the levels, and our own scripts find the band edges. Any check in GPAW calls Libxc through a wrapper of our own for LAK and HLE17, and makes some of its PAW files afresh."}, "structure": {"origin_choice": 2, "cell": {"a": 4.178, "c": 9.376}, "sites": [["La", "2c", 0.25, 0.25, 0.3737], ["Cu", "2a", 0.75, 0.25, 0], ["O", "2b", 0.75, 0.25, 0.5], ["Te", "2c", 0.25, 0.25, 0.8266]], "relaxed_in": "r²SCAN", "starting_structure": "a calculated one from the Materials Project"}, "values": {"band_gap_in_LAK_in_eV": 1.56, "excess_of_the_least_direct_gap_over_the_band_gap_in_LAK_in_eV": 0}, "notes_on_the_results": {"notes": ["Band gap in LAK, by VASP, on the structure that r²SCAN gave: 1.56 eV, direct, at Γ.", "Band gap in r²SCAN itself, by our DFT code in the ground state: 1.48 eV, direct, at Γ."]}, "run_times": {"this_calculation": ["VASP, LAK ground state and band-edge search (8 atoms, 64 k-points): 4.8 min on 16 vCPUs (AMD EPYC)."]}}